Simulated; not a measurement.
{"formula": "C5H14AsNO4", "space_group": "P2_1", "property": "effective masses", "method": {"name": "r²SCAN+rVV10 without spin–orbit coupling or phonons, as the bare bands' conductivity masses, averaged over each edge's carriers at 300 K", "program": "The DFT code and BoltzTraP2 26.3.1"}, "notes": ["A carrier's mass is the harmonic mean over directions.", "The distance to the next band is the least at one k-point, among the states within 0.1 eV of the edge.", "A density-of-states mass gives the effective density of states at 300 K, and can lie under the conductivity mass where a band isn't parabolic.", "Values are capped at 50 mₑ. A heavier mass is only rough, and the interpolation's noise can make it far too light.", "The remaining notes are on the crystal's structure and ground state.", "In a crystal of molecules, the gap in r²SCAN+rVV10 was typically 35 to 45% narrower than by G₀W₀ in our tests."], "caution": "Some of these results are doubtful; see the notes after them.", "structure": {"cell": {"a": 8.544, "b": 6.084, "c": 8.777, "beta": 114.24}, "sites": [["C", "2a", 0.1389, 0, 0.471], ["C", "2a", 0.1586, 0.2001, 0.3768], ["C", "2a", 0.2769, 0.7684, 0.3223], ["C", "2a", 0.2759, 0.8272, 0.491], ["C", "2a", 0.2935, 0.9727, 0.2306], ["H", "2a", 0.0108, 0.9296, 0.4025], ["H", "2a", 0.0358, 0.0484, 0.1448], ["H", "2a", 0.0556, 0.3185, 0.3527], ["H", "2a", 0.157, 0.2593, 0.1363], ["H", "2a", 0.1469, 0.0533, 0.5928], ["H", "2a", 0.1574, 0.684, 0.244], ["H", "2a", 0.2819, 0.2815, 0.4453], ["H", "2a", 0.2546, 0.6809, 0.5521], ["H", "2a", 0.2827, 0.9359, 0.1052], ["H", "2a", 0.3546, 0.8436, 0.8688], ["H", "2a", 0.3823, 0.6569, 0.3364], ["H", "2a", 0.4089, 0.2202, 0.8228], ["H", "2a", 0.4017, 0.8924, 0.5747], ["H", "2a", 0.4153, 0.0574, 0.2986], ["As", "2a", 0.3087, 0.4933, 0.9366], ["O", "2a", 0.14, 0.3951, 0.9613], ["O", "2a", 0.2502, 0.7537, 0.8561], ["O", "2a", 0.3417, 0.3596, 0.7781], ["O", "2a", 0.4913, 0.4965, 0.1097], ["N", "2a", 0.1528, 0.1292, 0.2123]], "relaxed_in": "r²SCAN+rVV10", "starting_structure": "a measured one from the Crystallography Open Database"}, "values": {"electron_mass_mₑ": 1.2, "electron_masses_by_direction_mₑ": {"along b": 0.8, "at 16° from a": 1.1, "at 16° from the normal to the ab plane": 2.8}, "electron_density_of_states_mass_mₑ": 1.3, "effective_density_of_conduction_states_at_300_K_per_cm3": 3.7e+19, "conduction_bottom_at": "Γ", "distance_to_the_next_conduction_band_eV": 1.29, "hole_mass_mₑ": 20, "hole_masses_by_direction_mₑ": {"at 6° from a": 10, "along b": 29, "at 6° from the normal to the ab plane": "over 50"}, "hole_density_of_states_mass_mₑ": 12, "effective_density_of_valence_states_at_300_K_per_cm3": 1.1e+21, "valence_top_at": "Γ", "distance_to_the_next_valence_band_eV": 0.0}, "ground_state": {"method": "r²SCAN+rVV10", "program": "dft", "energy_above_hull_meV_per_atom": 100, "magnetic_order": "none"}, "notes_on_the_results": {"notes": ["Holes, whose edge lies at Γ: 10.3 mₑ at 6° from a, 28.7 along b and 56 at 6° from the normal to the ab plane, with a harmonic mean of 20.1. Their density-of-states mass, with all bands and valleys, is 12.3 mₑ. At the edge's own wavevector, the next band lies 0.08 eV lower. Among the states within 0.1 eV of the edge, that vertical distance falls to zero.", "The remaining notes are on the crystal's structure and ground state.", "Its volume ends 8% smaller than in the measured structure from which it began. The calculation leaves out thermal and zero-point expansion."], "on_the_method": {"known_error": "We have no test on crystals of molecules or on bands as narrow as its holes', whose masses depend strongly on the functional, and whose real carriers often hop as small polarons."}}, "run_times": {"this_property": ["r²SCAN+rVV10 single point with band energies, 5 runs (50 atoms, 24 k-points): from 15 s (bands at 46 k-points) to 81 s (bands at 320 k-points) on 16 vCPUs, summing to 3.8 min.", "BoltzTraP2, band interpolation and Boltzmann transport (50 atoms, 6 bands, 470 irreducible k-points): 4 s on 4 vCPUs (AMD EPYC).", "Together these used 61 vCPU-minutes."]}}